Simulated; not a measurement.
{"film": "amorphous In–Ga–Zn oxide (In:Ga:Zn = 5:1:6)", "defect": "an oxygen vacancy", "method": "Plane-wave PAW DFT in VASP 6.6.1, with the potentials In_d, Ga_d_GW, Zn, O and H, at 450 eV, in a periodic amorphous cell of about 72 metal atoms, made self-consistent at the one k-point (¼, ¼, ¼). Each run begins with a rough one in PBEsol, which in a charged cell gives a BRMIX warning, as it starts from neutral atoms. Every run is a single point at a structure that r²SCAN relaxed in our DFT code, in a cell that a learned potential had quenched. A defect's structure is a minimum from a search about one site. It needn't be the lowest there, nor its charge the stable one. The cell has one defect for about 100 O, and a uniform background cancels any charge. Its O are matched to the perfect film's by the least movement, which also names any vacant site, and a distance from the defect is from the nearest of that site and its H. r²SCAN and LAK are meta-GGAs, and HSE06 is a screened hybrid. A quadrupole coupling, as NMR sees it, is C_Q = eQV_zz/h, where V_zz is the largest principal value in size of the electric field gradient at the nucleus, with the atoms at rest and no spin. η is that tensor's asymmetry, from 0 to 1, and near 1 the sign of C_Q means little. Q is 2.85783 for ²H, −25.58 for ¹⁷O, 772 for ¹¹⁵In, 107 for ⁷¹Ga and 122 for ⁶⁷Zn, in mb (Pyykkö, Mol. Phys. 116, 1328, 2018), the last good to 8%. The cores are frozen, so their polarisation is left out. The atoms described are any H, any hydroxyl's O, the nearest metal to any H on metal and, where electrons are trapped, the nearby metal or pair of metals whose spheres gain most s electrons in r²SCAN. Beside an H, those must also match the metals that hold the electrons in our DFT code. If that leaves no O or no metal, the most changed one is added, which is that within 4 Å whose 1s level the defect moves most, up or down. In, Ga and Zn count as bonded to O within 2.65, 2.35 and 2.5 Å, and to H within 2.45, 2.2 and 2.25, and H to O within 1.3.", "film's_making": "The film is modelled by 7 cubic, periodic and stoichiometric cells of 162 atoms, with no surface and no hydrogen of their own. A learned potential cooled each from a melt, at 10 K/ps from 1,900 to 700 K, at no pressure. 1 more of this film's cells was dropped for beginning to crystallise. r²SCAN relaxed the cells to zero pressure, though a cube keeps a shear stress of about 1 GPa, and aged them: it put a vacancy (neutral, and +2) or a proton at each O, or a hydride beside each metal atom, relaxed, undid that and relaxed again, and kept any form that was over 0.04 eV lower with no O–O or metal–metal bond. A wider search can still find lower ones. A sputtered or ALD film isn't made so, and its structure may differ.", "known_errors": "Against PySCF's r²SCAN with all electrons in 11 small molecules, the gradients at In, Ga and Zn were on average 10 to 12% too small with the usual potentials, and 2 to 4% with semicore ones, which free the next s and p shells. With either they were about 4% too small at O, and 3% too large at H. In four cells of amorphous InGaZnO₄, semicore potentials raised In's by 10%, Ga's by 9% and Zn's by 4%. No value here is corrected for that. In five defects' cells with the usual potentials, a cutoff of 600 eV or four k-points moved an element's in r²SCAN by under 1% on average. No larger cell was tried, and no second code has repeated a film.", "lab_check": "Against seven measured couplings of Zn, Ga and O in crystalline oxides and hydroxides, r²SCAN's median miss was 20%, which misses our bar of 15%, LAK's 20% and HSE06's 18%. r²SCAN's were 20 to 26% too small at three Ga, 43% at the one Zn, and up to 17% too large at three O. With semicore potentials, which we tried afterwards, its median miss was 18%. We found none at In or H, or in a film.", "series": "Quadrupole couplings: oxygen vacancies in amorphous In–Ga–Zn oxide (In:Ga:Zn = 5:1:6)", "cell": {"name": "cell 6, site 133", "atoms_with_no_defect": "In30 Ga6 Zn36 O90", "side_Å": 12.75, "film's_density_g/cm³": 6.14}, "charge": "+2", "metals_about_the_vacant_site_in_the_perfect_film": "In3", "atoms_within_4_Å_of_the_defect_or_described_below,_by_their_numbers_in_this_cell,_xyz_in_Å": "the vacant site: 0.00 0.00 0.00; In 20: -0.59 0.40 2.02; O 136: -0.44 2.16 0.57; In 28: 0.21 -2.32 -0.04; In 3: 1.59 1.79 0.10; O 114: 0.89 -1.39 -1.89; O 127: -1.67 -1.76 -0.69; O 87: 1.50 0.90 2.06; O 75: 0.84 2.03 -1.93; O 72: 2.93 0.19 -0.21; In 16: -1.27 2.34 -1.32; O 133: -2.57 0.42 1.54; O 76: -2.20 0.57 -2.01; In 6: -1.03 -1.08 -2.79; O 110: 1.76 -2.34 1.38; In 9: -3.28 -0.32 -0.31; Zn 38: 1.48 0.39 -2.97; O 108: -0.14 -1.23 3.33; In 4: 3.27 -0.49 1.74; O 119: -1.06 -3.51 1.49", "about_this_form": ["A wider search in r²SCAN has since found a lower form at this site and charge."], "nuclei": [{"nucleus": "¹⁷O of atom 87", "is": "the most changed O within 4 Å", "neighbours_(and_how_many_O_each_metal_has)": "In at 2.16 Å (5 O), In at 2.16 Å (5 O), In at 2.26 Å (5 O), In at 2.27 Å (6 O)", "from_the_defect_Å": 2.71, "in_the_perfect_film": "In at 2.16 Å (5 O), In at 2.19 Å (6 O), In at 2.25 Å (6 O), In at 2.26 Å (6 O)", "moved_from_there_Å": 0.16, "in_the_perfect_film_in_r²SCAN": {"C_Q_MHz": 1.8, "η": 0.89}, "C_Q_MHz": {"r²SCAN": 0.96, "LAK": 0.95, "HSE06": 1.0}, "η": {"r²SCAN": 0.12, "LAK": 0.32, "HSE06": 0.11}}, {"nucleus": "¹¹⁵In of atom 20", "is": "the most changed metal within 4 Å", "neighbours": "O at 2.04, 2.09, 2.14, 2.16 and 2.29 Å; nearest metal In at 3.07 Å", "from_the_defect_Å": 2.15, "in_the_perfect_film": "O at 2.07, 2.09, 2.11, 2.15, 2.26 and 2.58 Å; nearest metal In at 3.03 Å", "moved_from_there_Å": 0.08, "in_the_perfect_film_in_r²SCAN": {"C_Q_MHz": 249, "η": 0.56}, "C_Q_MHz": {"r²SCAN": -229, "LAK": -227, "HSE06": -249}, "η": {"r²SCAN": 0.7, "LAK": 0.71, "HSE06": 0.69}}], "other_atoms_within_4_Å": {"columns": "the atom (and its neighbours), its distance from the defect in Å, C_Q in MHz in the perfect film in r²SCAN, the same here in r²SCAN, LAK and HSE06, and η here in r²SCAN", "rows": ["O 136 (In4) 2.27 3.51 1.62 1.54 1.71 0.92", "In 28 (5 O, was 6 O) 2.33 241 -242 -240 -260 0.40", "In 3 (5 O, was 6 O) 2.40 119 200 197 211 0.27", "O 114 (In3Zn) 2.51 -2.54 2.06 1.93 2.15 0.87", "O 127 (In3Zn) 2.52 3.20 -2.73 -2.50 -2.96 0.69", "O 75 (In3Zn) 2.93 2.41 -2.09 -1.99 -2.15 0.58", "O 72 (In2Ga) 2.94 4.66 4.93 4.59 5.14 0.36", "In 16 (6 O, was 5 O) 2.97 -415 -328 -326 -344 0.71", "O 133 (In3) 3.03 4.58 5.82 5.38 6.14 0.20", "O 76 (In3Ga) 3.04 -2.09 -1.98 -1.94 -2.06 0.66", "In 6 (6 O, was 5 O) 3.17 -151 -197 -196 -208 0.58", "O 110 (In2Zn2) 3.24 -1.21 -2.05 -1.95 -2.27 0.77", "In 9 (6 O) 3.31 -138 171 170 179 0.35", "Zn 38 (4 O) 3.34 -27.0 -27.2 -27.4 -28.4 0.58", "O 108 (InZn3) 3.55 -2.25 -2.45 -2.38 -2.58 0.45", "In 4 (6 O) 3.73 -329 -316 -315 -335 0.31", "O 119 (In2Zn2) 3.95 6.41 6.04 5.67 6.30 0.18"]}, "run_times": ["r²SCAN ground state, with core levels and field gradients, in VASP, 2 runs (161 to 162 atoms): 634 to 869 s each on 16 vCPUs (AMD EPYC, Intel Xeon).", "LAK ground state, with core levels and field gradients, in VASP (161 atoms): 962 s on 16 vCPUs (AMD EPYC).", "HSE06 ground state, with core levels and field gradients, in VASP (161 atoms): 2,684 s on 16 vCPUs (AMD EPYC)."]}